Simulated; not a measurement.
{"formula": "Cs2(C6HO4Cl2)2(C6H2O4Cl2)·6H2O", "space_group": "P-1", "property": "orbital make-up of the electronic states", "method": {"name": "r²SCAN+rVV10, with Löwdin's projections of the states", "program": "our DFT code", "known_error": "In our tests on 61 crystals, our DFT code and VASP agreed within 0.05 eV on a centre and 1 point on a share nine times in ten, but another choice of orbitals often changes a share by 10 to 60% of itself, and typically moves a centre by 0.1 eV, or by 0.3 for an early metal's d and 0.7 for a metal's p."}, "notes": ["Our DFT code projects the states on free atoms' orbitals, made orthogonal by Löwdin's method, and our own script averages over energy, so counts and shares are approximate.", "A shell's centre is the mean energy of the middle 80% of its filled states, over all its element's atoms, and its marks are the means around their 10% and 90% points. Its count includes its share of the bonds, so a formally empty shell has one too.", "What a shell has below the lowest energy that is counted, as in the 2s bands of N, O and F, is left out, so its count can be short.", "Energies are from the valence-band top, and states are counted down to −12 eV, or −17 for Cs 5p. A shell may have gaps between its marks, so its centre is a mean and needn't be a level. Weight in a distant band can pull a mark far out, and the centre too.", "The shares of the highest filled and the lowest empty state are means over any states that are degenerate with them. Those within 0.3 eV can differ, since a flatter band nearby can outweigh that state.", "The rest of the states lies in shells that aren't named, such as most elements' outer s, or in no orbital, as between the atoms. Most metals' empty p shells aren't projected on, so their neighbours' counts and shares take in part of that weight.", "The empty d shell of Cs isn't projected on, so the other atoms' shares take in part of that weight.", "These states are calculated without spin–orbit coupling, which would split Cs 5p.", "The remaining notes are on the crystal's structure and ground state.", "The gap in r²SCAN+rVV10 is typically 20 to 30% too narrow, by our tests."], "caution": "The crystal's structure or ground state is in some doubt; see the notes after the results.", "values": {"filled_shells": {"Cs 5p": {"electrons_per_atom": 6.0, "centre_eV": -6.67, "lower_mark_eV": -7.2, "upper_mark_eV": -5.4}, "H 1s": {"electrons_per_atom": 0.4, "centre_eV": -8.01, "lower_mark_eV": -9.9, "upper_mark_eV": -4.9}, "C 2p": {"electrons_per_atom": 2.2, "centre_eV": -6.0, "lower_mark_eV": -9.9, "upper_mark_eV": -1.0}, "O 2p": {"electrons_per_atom": 4.7, "centre_eV": -4.46, "lower_mark_eV": -8.6, "upper_mark_eV": -1.4}, "Cl 3p": {"electrons_per_atom": 5.0, "centre_eV": -3.62, "lower_mark_eV": -6.9, "upper_mark_eV": -1.6}}, "shares_within_0.3_eV_of_the_valence_band_top_percent": {"C 2p": 49, "O 2p": 28, "Cl 3p": 21, "the rest": 2}, "shares_within_0.3_eV_of_the_conduction_band_bottom_percent": {"C 2p": 53, "O 2p": 42, "Cl 3p": 2, "the rest": 2}, "shares_of_the_highest_filled_state_percent": {"C 2p": 50, "O 2p": 24, "Cl 3p": 24, "the rest": 2}, "shares_of_the_lowest_empty_state_percent": {"C 2p": 54, "O 2p": 41, "Cl 3p": 3, "the rest": 2}}, "structure": {"cell": {"a": 9.255, "b": 9.235, "c": 9.508, "alpha": 93.36, "beta": 97.75, "gamma": 118.62}, "sites": [["Cs", "2i", 0.1714, 0.2627, 0.0512], ["H", "2i", 0.0087, 0.6635, 0.4561], ["H", "2i", 0.0449, 0.9454, 0.6909], ["H", "2i", 0.0872, 0.2168, 0.4182], ["H", "2i", 0.1582, 0.4851, 0.5151], ["H", "2i", 0.1471, 0.0396, 0.4056], ["H", "2i", 0.2337, 0.4019, 0.7056], ["H", "2i", 0.3691, 0.5559, 0.817], ["H", "2i", 0.4326, 0.3664, 0.7957], ["C", "2i", 0.3194, 0.7922, 0.1636], ["C", "2i", 0.3221, 0.9451, 0.1402], ["C", "2i", 0.3356, 0.9847, 0.4688], ["C", "2i", 0.3576, 0.8365, 0.4936], ["C", "2i", 0.3625, 0.9143, 0.8147], ["C", "2i", 0.3676, 0.0679, 0.8008], ["C", "2i", 0.4624, 0.7793, 0.1832], ["C", "2i", 0.475, 0.1387, 0.476], ["C", "2i", 0.4934, 0.1016, 0.1496], ["O", "2i", 0.0756, 0.1268, 0.3479], ["O", "2i", 0.1088, 0.3723, 0.5405], ["O", "2i", 0.1807, 0.9489, 0.4432], ["O", "2i", 0.1953, 0.9576, 0.1131], ["O", "2i", 0.2304, 0.6996, 0.485], ["O", "2i", 0.2439, 0.0895, 0.7766], ["O", "2i", 0.3134, 0.4339, 0.7967], ["O", "2i", 0.4552, 0.6363, 0.1917], ["O", "2i", 0.4926, 0.2318, 0.1247], ["Cl", "2i", 0.1266, 0.6189, 0.1532], ["Cl", "2i", 0.1701, 0.7366, 0.7952], ["Cl", "2i", 0.4564, 0.3124, 0.4527]], "relaxed_in": "r²SCAN+rVV10", "starting_structure": "a measured one from the Crystallography Open Database"}, "ground_state": {"method": "r²SCAN+rVV10", "program": "our DFT code", "energy_above_hull_meV_per_atom": 219, "magnetic_order": "none"}, "notes_on_the_results": {"notes": ["The highest energy at which Cs 5p holds most of the states is −6.77 eV, with no empty range between that and the next filled states.", "The remaining notes are on the crystal's structure and ground state.", "Its volume ends 7% smaller than in the measured structure from which it began.", "The crystal's strongest bonds, judged by their lengths, formed layers before its relaxation, and now form a three-dimensional network."]}, "run_times": {"this_property": ["Our DFT code, r²SCAN+rVV10 single point with density of states (60 atoms, 36 k-points, 294-point k-mesh for the density of states): 3.0 min on 16 vCPUs (AMD EPYC)."]}}